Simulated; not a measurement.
{"fragment": "Sc(cyclo[C(CH2)CHCHCHCH])", "formula": "ScC6H6", "face": "Al₃Sc(111)", "about": "Part of a network of reactions for the thermal atomic layer deposition of Al3Sc on itself. The slab was cut from the crystal at rev-vdW-DF2's lattice (a = 4.094 Å), and is 7.3 Å thick, with its lowest 50% of atoms held and Al and Sc outermost. In rev-vdW-DF2 it had the lowest surface energy of 9 endings of 5 low-index faces that aren't polar, each in its smallest cell, at chemical potentials midway between those of the film's equilibria with its two neighbouring solids. In rev-vdW-DF2's tests of this slab with Cl, CO and an adatom, a finer k-mesh than the energies' moved an energy of adsorption by up to 0.03 eV (2.3%), a wider cell (where the site was the same) by 0.04 eV (2.8%), and more held layers by 0.11 eV (7.6%), where the percentages are of those energies' mean size.", "method": "Plane-wave PAW DFT. rev-vdW-DF2 made the structures and vibrations, from starts that learned potentials proposed, and r²SCAN+rVV10, optB88-vdW and RPBE are single points on those structures. optB88-vdW is close kin to rev-vdW-DF2, so their agreement shows little, and RPBE has no dispersion, so it binds large fragments too weakly. A star marks what is adsorbed. Each fragment is alone in its cell on a clean face, where a film that grows is crowded and rough. Energies are electronic, with no zero-point energy unless they say so. The slab is Al48Sc16, with its lowest 32 atoms held, in a cell of 1.16 nm² by 25 Å, with a dipole correction. Its k-mesh is 2×2 shifted for structures and 3×3 shifted for energies, which are extrapolated from a Gaussian smearing of 0.2 eV. Each energy had a search for lower electronic states. rev-vdW-DF2's also tested for a magnet, and the other methods have spin only where it found one. Free molecules and solids were relaxed in rev-vdW-DF2 too, in cells and meshes of their own, and each method has one cutoff for them and the slab. Atoms count as bonded within 1.22 times the sum of their covalent radii plus 0.1 Å, and hollows of different stacking aren't told apart. Wavenumbers are with the slab held still, so by the reduced mass the stretch of a bond to one of its atoms is too low, by up to about half where that atom is much the lighter.", "search": "The learned potential PET-MAD relaxed 112 starts, which were made by docking it at random sites. It then tried 96 changes to the lowest. Another learned potential relaxed 144 more starts. DFT relaxed 5 of the proposed structures.", "known_errors": ["Against 9 binding energies of H, O and small molecules on Ru, Rh and Ir, derived from measurements, the mean absolute error was 0.33 eV (29% of the mean size) in rev-vdW-DF2, 0.49 (43%) in r²SCAN+rVV10, 0.33 (29%) in optB88-vdW and 0.29 (25%) in RPBE. In rev-vdW-DF2, all of them were too strong. RPBE's error is mostly that of NH₃ and two alkanes, which it binds too weakly or not at all. In rev-vdW-DF2, 7 differences between them of over 0.2 eV (0.61 on average) were 25% off, and 100% had the right sign. So rev-vdW-DF2 missed our pass mark (0.2 eV and 25%, with differences under 50% off and 85% right in sign). Trends between faces are barely tested. No measured case had a halogen, a precursor or a large ligand, or was on Mo or a compound.", "In all 26 whole reactions that were checked against tabulated enthalpies (of metal halides, carbonyls and RuO₄), all four methods put the way from the gaseous precursor to the film too far uphill, by a mean 1.6 to 1.9 eV a molecule (47% to 57% of the mean size). Their spread doesn't show this error, and how it's shared among the steps is unknown.", "A random 75 early fragments were searched again, about three times as hard and from another seed. In rev-vdW-DF2 that found a state over 0.1 eV lower (3% of a mean formation energy) in 6 of them, by at most 0.8 eV. The larger ones among them had had about 50 to 65 starts on PET-MAD, where later ones have 112."], "formation_energy_eV": {"reaction": "Sc(solid) + 6 CH4(g) → Sc(cyclo[C(CH2)CHCHCHCH])* + 9 H2(g)", "rev-vdW-DF2": 4.62, "r²SCAN+rVV10": 5.23, "optB88-vdW": 4.58, "RPBE": 6.2, "range": "1.62 eV, 31% of their mean size (0.65 eV without RPBE)", "signs": "agree"}, "in_rev-vdW-DF2": {"bonded": "Sc to 3 Al and 1 Sc; C to 1 Al and 1 Sc; H to 1 Sc", "bonds_to_the_slab_Å": {"Sc1–Al(s)": [2.76, 2.8, 2.89], "Sc1–Sc(s)": [3.71], "C2–Al(s)": [2.22], "C2–Sc(s)": [2.48], "H4–Sc(s)": [2.29]}, "own_bonds_Å": {"Sc1–C5": 2.53, "C2–C5": 1.49, "Sc1–C6": 2.47, "C5–C6": 1.43, "Sc1–C8": 2.41, "C6–C8": 1.42, "Sc1–C10": 2.4, "C8–C10": 1.42, "Sc1–C12": 2.46, "C5–C12": 1.43, "C10–C12": 1.42}, "bader_charge_e": 0.05, "bader_charges_e": {"Sc1": 1.36, "C2": -0.64, "C5": -0.12, "C6": -0.17, "C8": -0.18, "C10": -0.18, "C12": -0.18}, "work_function_eV": {"clean": 4.43, "with_it": 3.79}, "d_band_centre_of_the_bonded_atoms_when_clean_eV": 1.95, "largest_move_of_a_slab_atom_Å": 0.28, "wavenumbers_cm-1": "50 82 110 137 147 181 278 287 343 364 425 543 592 618 652 750 756 812 834 851 914 1017 1037 1044 1046 1067 1215 1224 1327 1366 1381 1395 1448 2754 2913 3107 3114 3124 3132", "poses_and_their_eV_above_it_on_the_structures_mesh": [["Sc to 3 Al; C to 1 Al and 1 Sc; H to 1 Sc", -0.02], ["Sc to 3 Al; C to 1 Al and 1 Sc; H to 1 Sc", -0.01], ["Sc to 3 Al and 1 Sc; C to 1 Al and 1 Sc; H to 1 Sc", 0.0], ["Sc to 3 Al and 1 Sc; C to 1 Sc", 0.08], ["Sc to 3 Al and 1 Sc; C to 1 Sc; H to 1 Sc", 0.09]], "structure_Å": "Sc1 0.00 0.00 2.00; C2 3.61 -0.36 1.90; H3 4.51 0.09 2.37; H4 3.87 -1.45 1.91; C5 2.41 -0.15 2.76; C6 1.86 1.09 3.21; H7 2.22 2.08 2.92; C8 0.81 0.82 4.12; H9 0.22 1.56 4.65; C10 0.67 -0.59 4.23; H11 -0.04 -1.13 4.86; C12 1.65 -1.18 3.39; H13 1.83 -2.25 3.26; Sc(s) 2.66 -1.60 -0.03; Al(s) -0.23 -1.80 -0.13; Al(s) -1.80 0.90 -0.07; Al(s) 1.23 0.93 -0.29; Al(s) 4.09 0.86 0.11"}, "run_times": ["a search for a fragment's poses with the learned potential PET-MAD (77 atoms): 878 s on 16 vCPUs (AMD EPYC).", "relaxations with a learned potential, and not DFT (77 atoms): 15 s on one shared H100.", "rev-vdW-DF2 relaxation of a slab, 6 runs (64 to 77 atoms): 17 to 227 s each on 16 vCPUs (AMD EPYC).", "rev-vdW-DF2 single point on a slab, with a search for lower electronic states, 4 runs (64 to 77 atoms): 14 to 572 s each on 16 vCPUs (AMD EPYC).", "r²SCAN+rVV10 single point on a slab, with a search for lower electronic states, 2 runs (64 to 77 atoms): 59 to 115 s each on 16 vCPUs (AMD EPYC).", "optB88-vdW single point on a slab, with a search for lower electronic states, 2 runs (64 to 77 atoms): 23 to 43 s each on 16 vCPUs (AMD EPYC).", "RPBE single point on a slab, with a search for lower electronic states, 2 runs (64 to 77 atoms): 12 to 30 s each on 16 vCPUs (AMD EPYC).", "rev-vdW-DF2 force constants of an adsorbate by finite differences in the DFT code, 3 runs (77 atoms): 272 to 393 s each on 16 vCPUs (AMD EPYC)."]}